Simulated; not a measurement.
{"formula": "TiRhAs", "space_group": "F-43m", "property": "lattice thermal conductivity", "of": {"temperature_K": 300}, "method": {"name": "the phonons' Boltzmann equation with three-phonon, four-phonon and isotope scattering, and wave-like tunnelling between branches, on forces from r²SCAN", "program": "The DFT code, phono3py 4.13 and FourPhonon 1.3, with our own scripts for the force constants", "known_error": "In our test of r²SCAN near 300 K on 44 crystals that are bonded in three dimensions, it lay typically 13% above single crystals' measured values and 50% above polycrystals', and one in ten was off by a factor of 2."}, "notes": ["The conductivity is a mean over directions, for the perfect lattice as it is at 0 K, whether or not that survives to this temperature.", "The force constants were fitted to the forces in 78 randomly displaced supercells, with Born charges found by perturbation theory with r²SCAN.", "The strongest bonds set the cubic forces' share, which says little of a loosely held atom.", "The carriers' medians are weighted by the heat that each mode carries, and that of the free path needn't be the product of the other two. These medians follow whichever modes still carry the heat, so more scattering can raise them.", "Branches are counted from the lowest at each wavevector.", "The phonons' mesh has 4,913 wavevectors, and a listed mode's share of the heat is that of all its equivalent wavevectors together. The modes nearest Γ also stand for the longer waves that the mesh misses, so their shares, and those of the lowest frequencies, depend on the mesh.", "Tunnelling between branches is in the conductivity, and is left out of the shares of the heat and of the medians.", "The grains' walls are taken to scatter every phonon.", "The crystal is taken as perfectly ordered, and any mixing of its elements on one kind of site, as in a solid solution, would usually lower the conductivity, and greatly if their masses differ widely.", "Wavevectors q are in the reciprocal axes of the conventional cell."], "structure": {"cell": {"a": 5.856}, "sites": [["Ti", "4a", 0, 0, 0], ["Rh", "4c", 0.25, 0.25, 0.25], ["As", "4b", 0.5, 0.5, 0.5]], "relaxed_in": "r²SCAN", "starting_structure": "a calculated one from the Open Quantum Materials Database"}, "values": {"conductivity_W_per_m_K": 32, "isotopically_pure_conductivity_W_per_m_K": 32, "conductivity_in_100_nm_grains_W_per_m_K": 16, "frequency_below_which_heat_is_carried_in_100_nm_grains_cm-1": {"50%": 109, "90%": 190}, "percent_of_heat_by_the_lowest_three_branches_in_100_nm_grains": 88, "lattice_thermal_diffusivity_mm2_per_s": 14, "isochoric_heat_capacity_MJ_per_m3_K": 2.27, "heat_carriers": {"median_free_path_nm": 70, "median_speed_km_per_s": 2.7, "median_lifetime_ps": 21, "percent_of_heat_capacity_that_carries_half_the_heat": 3.2}, "frequency_below_which_heat_is_carried_cm-1": {"50%": 89, "90%": 162}, "percent_of_heat_by_frequency_cm-1": {"0 to 20": 6, "20 to 40": 15, "40 to 60": 8, "60 to 80": 15, "80 to 100": 13, "100 to 120": 17, "120 to 140": 9, "140 to 160": 5, "160 to 180": 4, "180 to 200": 3, "over 200": 4}, "percent_of_heat_by_branch": {"1": 29, "2": 33, "3": 32, "4": 4, "5": 1, "6": 2, "7 to 9": 1}, "modes_that_carry_the_most_heat": [{"branch": 3, "at": "q = (1/17, 1/17, 1/17)", "equivalent_wavevectors": 8, "frequency_cm-1": 35, "speed_km_per_s": 6.0, "lifetime_ps": 180, "percent_of_heat": 4.8}, {"branch": 3, "at": "q = (3/17, 1/17, 1/17)", "equivalent_wavevectors": 24, "frequency_cm-1": 63, "speed_km_per_s": 5.5, "lifetime_ps": 66, "percent_of_heat": 3.3}, {"branch": 1, "at": "q = (1/17, 1/17, 1/17)", "equivalent_wavevectors": 8, "frequency_cm-1": 15, "speed_km_per_s": 2.7, "lifetime_ps": 560, "percent_of_heat": 3.1}, {"branch": 2, "at": "q = (1/17, 1/17, 1/17)", "equivalent_wavevectors": 8, "frequency_cm-1": 15, "speed_km_per_s": 2.7, "lifetime_ps": 560, "percent_of_heat": 3.1}, {"branch": 3, "at": "q = (2/17, 2/17, 0)", "equivalent_wavevectors": 12, "frequency_cm-1": 55, "speed_km_per_s": 5.7, "lifetime_ps": 75, "percent_of_heat": 2.2}, {"branch": 2, "at": "q = (2/17, 0, 0)", "equivalent_wavevectors": 6, "frequency_cm-1": 21, "speed_km_per_s": 3.2, "lifetime_ps": 300, "percent_of_heat": 1.6}, {"branch": 1, "at": "q = (2/17, 0, 0)", "equivalent_wavevectors": 6, "frequency_cm-1": 21, "speed_km_per_s": 3.2, "lifetime_ps": 300, "percent_of_heat": 1.6}, {"branch": 3, "at": "q = (5/17, 3/17, 1/17)", "equivalent_wavevectors": 48, "frequency_cm-1": 109, "speed_km_per_s": 4.8, "lifetime_ps": 24, "percent_of_heat": 1.6}], "heat_capacity_weighted_anharmonic_linewidth_percent_of_frequency": 0.26, "cubic_forces_at_classical_thermal_displacements_percent_of_harmonic": 14, "four_phonon_percent_of_heat_carrying_phonons_scattering": 4, "tunnelling_percent_of_conductivity": 1}, "ground_state": {"method": "r²SCAN", "program": "dft", "energy_above_hull_meV_per_atom": 0, "magnetic_order": "none"}, "notes_on_the_results": {"notes": ["The conductivity would be 5% higher without four-phonon scattering, and 3% lower in the relaxation-time approximation.", "Our own correction for the longest sound waves, which phono3py's mesh samples poorly, gives 8% of the conductivity.", "By the fitted force constants, the lowest optical mode at Γ is 218 cm⁻¹, with 67% of its kinetic energy on As, 21% on Rh and 12% on Ti; and the lowest mode of the waves that double the cell, at L, is 105 cm⁻¹, moving the atoms mostly across the wavevector, with 61% of its kinetic energy on Rh, 29% on As and 10% on Ti. A mode can be low because its atoms are heavy, so these shares needn't show which atom is held most loosely.", "A separate calculation of its harmonic spectrum, by frozen waves, found no imaginary mode at its own wavevectors.", "The remaining notes are on the crystal's structure and ground state.", "At its size, the gap in r²SCAN is typically 20 to 40% too narrow, by our tests, and can be under half the real one."]}, "run_times": {"this_property": ["Drawing of randomly displaced supercells: 1 s on 4 vCPUs (AMD EPYC).", "r²SCAN single point, 78 runs: from 27 s (18 atoms, 18 k-points) to 84 s (30 atoms, 16 k-points) on 4 vCPUs (Intel Xeon), summing to 65 min.", "r²SCAN single point, 4 runs (30 atoms): from 33 s (48 k-points) to 55 s (36 k-points) on 16 vCPUs (Intel Xeon), summing to 2.6 min.", "r²SCAN DFPT permittivity and Born charges with their ground state (3 atoms, 7×7×7 k-mesh, further k-points of its own for the field's response): 13 s on 4 vCPUs (Intel Xeon).", "phono3py and FourPhonon, phonon Boltzmann transport with three-phonon scattering and randomly sampled four-phonon processes, after a fit of force constants to given forces (3 atoms, 4,913 three-phonon q-points): 74 s on 16 vCPUs (AMD EPYC).", "Together these used 5.4 vCPU-hours."]}}